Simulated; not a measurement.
{"material": "amorphous Zr₅₀La₃₈Si₁₂ oxide", "nominal_atomic_percent": {"La": 13.52, "O": 64.41, "Si": 4.27, "Zr": 17.79}, "how_its_cells_were_made": "The learned potential PET-MAD-S 1.6 cooled 6 melts of about 101 atoms (starting temperature 3900 to 4100 K) at 85 to 90 K/ps, with its pressure corrected to DFT's, to 45% of their starting temperature, and then to 300 K in a few ps. VASP, in r²SCAN+rVV10 without spin, then relaxed each glass's atoms and volume at 0 K. Springs kept the hot anions from pairing. So fast a quench leaves more disorder than a real glass has, and the composition may really crystallise or unmix.", "cell": "Number 5 of 6. One cell's values scatter about the glass's.", "atoms_in_the_cell": {"La": 12, "O": 64, "Si": 5, "Zr": 18}, "structure": {"method": "A learned potential's quench, last relaxed in r²SCAN+rVV10 by our DFT code.", "cubic_cell_side_angstrom": 11.196, "positions_angstrom": {"La": [[5.12, 5.48, 10.21], [2.76, 10.22, 0.39], [0.88, 10.4, 3.99], [3.29, 4.81, 6.91], [3.87, 4.9, 3.22], [5.66, 8.21, 6.66], [0.41, 0.54, 8.54], [9.53, 0.32, 0.77], [1.91, 6.49, 0.55], [9.18, 8.97, 7.12], [0.34, 5.63, 4.56], [7.73, 2.89, 9.77]], "O": [[0.94, 9.15, 8.79], [8.42, 0.21, 5.82], [1.47, 6.34, 9.48], [3.79, 1.17, 11.16], [4.27, 6.38, 1.2], [7.27, 1.21, 0.4], [0.96, 0.57, 1.4], [3.67, 9.24, 7.51], [2.62, 0.26, 9.0], [10.31, 9.8, 5.28], [1.81, 1.34, 3.96], [9.17, 0.84, 3.26], [9.96, 6.4, 6.74], [8.26, 1.49, 7.89], [0.05, 4.45, 10.99], [8.98, 6.47, 0.59], [4.39, 6.69, 8.16], [3.1, 9.54, 4.33], [3.13, 8.24, 10.46], [4.69, 7.67, 3.61], [6.93, 3.95, 7.59], [6.23, 7.58, 11.0], [8.76, 9.0, 0.19], [10.12, 9.86, 2.49], [4.61, 1.23, 2.68], [5.04, 1.02, 8.22], [5.45, 3.79, 1.61], [4.97, 4.81, 5.29], [10.34, 2.8, 1.79], [2.37, 3.98, 4.79], [1.7, 6.79, 6.93], [11.18, 3.13, 4.18], [3.53, 4.17, 9.16], [8.71, 2.9, 5.62], [2.95, 2.28, 7.11], [10.02, 2.09, 10.24], [7.57, 7.35, 8.1], [2.33, 6.76, 3.98], [0.03, 6.3, 1.92], [10.69, 1.6, 6.61], [10.02, 7.68, 9.22], [10.03, 4.26, 8.74], [6.67, 5.86, 2.66], [7.55, 5.7, 5.71], [5.98, 1.89, 5.64], [6.98, 9.81, 7.62], [6.79, 10.64, 3.6], [0.27, 8.55, 0.17], [2.15, 3.97, 1.84], [7.58, 5.39, 9.7], [1.62, 0.17, 6.28], [4.82, 9.67, 1.79], [7.18, 3.41, 3.5], [10.17, 10.34, 9.74], [0.82, 4.27, 6.78], [8.0, 4.01, 1.06], [5.46, 2.94, 10.3], [7.79, 8.45, 5.27], [5.04, 10.67, 5.81], [9.95, 7.5, 3.77], [7.73, 8.22, 2.59], [1.16, 2.67, 9.33], [2.26, 8.56, 2.15], [9.34, 4.96, 3.34]], "Si": [[10.98, 3.35, 9.83], [10.93, 8.89, 9.86], [3.1, 8.12, 3.5], [6.88, 4.32, 2.17], [9.09, 1.56, 6.48]], "Zr": [[3.41, 11.19, 7.1], [4.91, 10.77, 3.65], [1.12, 2.37, 2.36], [8.65, 10.04, 4.0], [1.38, 2.39, 5.71], [6.52, 0.46, 6.97], [5.44, 1.81, 0.9], [3.65, 2.18, 9.32], [5.73, 7.84, 1.76], [9.24, 2.78, 3.59], [9.95, 4.84, 1.29], [8.15, 6.75, 4.05], [2.67, 7.85, 8.56], [0.26, 5.78, 7.97], [8.24, 5.51, 7.67], [9.92, 8.03, 1.65], [6.58, 3.71, 5.58], [8.06, 7.45, 10.26]]}}, "density": {"method": "The volume that VASP's r²SCAN+rVV10 gave after the learned potential's quench.", "known_error": "It was 4% from the measured density (root mean square) in 45 oxide glasses and dense films.", "g_per_cm3": 5.29}, "thermal_conductivity": {"method": "Calculated by the harmonic theory of Allen and Feldman, in r²SCAN+rVV10 without spin, by our plane-wave PAW DFT code. That relaxed the cell's atoms again at its volume, to 0.003 eV/Å, and found its force constants by perturbation theory, at 500 eV and Γ. They were interpolated to 4×4×4 wavevectors, with the long-ranged forces of the Born charges. A mode's diffusivity sums its couplings to the others by the heat flux, and we gave that sum's delta function a Gaussian's standard deviation of 1.1 meV, which is four spacings of the lower half of the modes. The modes have Bose–Einstein statistics, and the structure is frozen at every temperature. Anharmonicity, the long free paths of sound waves, any electrons' heat and a film's interfaces are left out.", "known_error": "It usually reads low, and it failed its check on films. For about 55 bulk oxide glasses at room temperature, it gave a median 0.8 of the measured value, and 0.65 to 1.1 for eight in ten. About a quarter of those were measured as diffusivities, which we multiplied by our own heat capacities. For 19 oxide and nitride films the median was 0.8 too, but that range was 0.5 to 1.6, and it predicted the changes between one laboratory's films no better than assuming none. In–Zn and In–Ga–Zn oxides read 0.45 to 0.75, and no oxide of Hf or Zr could be checked. Other temperatures are nearly unchecked, and the cold values can be much lower still, as Si₃N₄'s was at 100 K.", "at_300_k_w_per_m_k": 0.757, "along_x_y_and_z_at_300_k_w_per_m_k": [0.78, 0.743, 0.749], "by_temperature_w_per_m_k": {"100 K": 0.394, "150 K": 0.536, "200 K": 0.637, "250 K": 0.708, "300 K": 0.757, "400 K": 0.818, "500 K": 0.852, "600 K": 0.872}}, "dielectric_response": {"method": "Perturbation theory in r²SCAN+rVV10 by our DFT code, on a shifted 2×2×2 mesh, with the ions' part from the harmonic modes at Γ. One soft mode can dominate that part in a cell.", "known_error": "These weren't themselves checked against measurements. In 356 oxide cells both constants were a median 2% above those of a method in VASP, whose static constant erred by about 25% against measured oxides. That one was 1.6 to 1.8 times too high for five of nine films with much La or Zr, and only 0.4 to 0.6 of the four highest measured constants, those of Nb₂O₅, SrTa₂O₆, LaLuO₃ and a bismuth borate.", "electronic_dielectric_constant": 4.08, "static_dielectric_constant": 19.3, "mean_born_charges_e": {"La": 4.2, "O": -2.42, "Si": 3.3, "Zr": 4.88}}, "run_times": ["r²SCAN+rVV10 relaxation, perturbation theory with a field and Allen–Feldman sums in our DFT code (99 atoms): 542 s on 16 vCPUs (AMD EPYC)."]}